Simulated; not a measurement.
{"formula": "LaFe6Sn6", "space_group": "P6/mmm", "property": "electric field gradients and quadrupole couplings", "method": {"name": "r²SCAN", "program": "dft", "known_error": "In our tests on 74 crystals, none a known magnet or with a U, 83 quadrupole couplings lay typically 10% from the measured ones, but small ones can be far off, and in four salts with nearly degenerate d orbitals Fe's Mössbauer splittings were mostly 1.6 to 3 times too large."}, "notes": ["The gradients are for atoms at rest. Vzz is the tensor's principal value of largest size. A coupling is the size of eQVzz/h, for the isotope's tabulated quadrupole moment Q (Stone, IAEA, INDC(NDS)-0833, 2021). A site's number counts its element's sites in the structure's order.", "Spin–orbit coupling is left out, which can move the gradients at and beside Sn. In our tests it moved some heavy elements' by next to nothing, and Bi's in Bi₂Se₃ by over half.", "The gradients are those of the magnetic state, whose order, uneven filling of the orbitals or slight distortion can give a site a gradient or an asymmetry that the structure's symmetry forbids. Where it makes a site's atoms differ, the largest is given. An NQR line leaves out the hyperfine field of that order, which would split it.", "The remaining notes are on the crystal's structure and ground state.", "r²SCAN puts the magnetic metals Cr, Fe and Co too low in energy beside many of their compounds, so one that has been made can seem unstable, most of all where that element is among its competing phases. r²SCAN puts grey tin, the reference for Sn, about 0.1 eV per atom too far below white tin, the metal (against the real difference in Mehl et al., arXiv:2010.07168). So a metal's formation energy can be about 0.1 eV too high for each Sn atom, as our fit to measured intermetallics also finds, with a wide scatter. That changes its energy above the hull only where elemental Sn is a competing phase.", "r²SCAN can give a metal moments that are too large, or that the real one lacks, and can choose the wrong order."], "caution": "Some of these results are doubtful; see the notes after them.", "structure": {"cell": {"a": 5.497, "c": 9.079}, "sites": [["La", "1a", 0, 0, 0], ["Fe", "6i", 0.5, 0, 0.2472], ["Sn", "2c", "1/3", "2/3", 0], ["Sn", "2d", "1/3", "2/3", 0.5], ["Sn", "2e", 0, 0, 0.3416]], "relaxed_in": "r²SCAN", "starting_structure": "a guess, made by putting other elements into a known structure and scaling its cell"}, "values": {"sites": {"La": {"Vzz_1e21_V_per_m2": -1.04, "asymmetry": 0.0, "Vzz_axis": "along c (towards a neighbouring Sn)", "isotope": "139La", "quadrupole_coupling_size_MHz": 5.18, "highest_NQR_line_MHz": 1.11}, "Fe": {"Vzz_1e21_V_per_m2": 3.24, "asymmetry": 0.66}, "Sn1": {"Vzz_1e21_V_per_m2": -13.1, "asymmetry": 0.0}, "Sn2": {"Vzz_1e21_V_per_m2": -18.8, "asymmetry": 0.0}, "Sn3": {"Vzz_1e21_V_per_m2": -6.66, "asymmetry": 0.0}}}, "ground_state": {"method": "r²SCAN", "program": "dft", "energy_above_hull_meV_per_atom": 125, "magnetic_order": "antiferromagnetic"}, "notes_on_the_results": {"notes": ["At Fe, Sn1, Sn2 and Sn3, a coarser mesh of k-points may change the gradient by up to a quarter, or by 0.04 × 10²¹ V/m² where it is small."]}, "run_times": {"this_property": ["r²SCAN single point with electric field gradients, 2 runs (26 atoms, spin-polarised): 47 s (300 k-points) and 72 s (192 k-points) on 16 vCPUs."]}}